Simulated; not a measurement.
{"formula": "La2Ir", "space_group": "Cmc2_1", "property": "Mössbauer parameters", "of": {"nucleus": "193Ir"}, "method": {"name": "r²SCAN", "program": "our DFT code", "known_error": "In our tests its isomer shifts missed 7 measured ones by 0.12 mm/s on average, of a range of 2.5, but none was in an alloy."}, "notes": ["The parameters are for atoms at rest. They are calculated with harder PAW data than usual. Velocities are for the γ ray of 73 keV. The splitting has the sign of eQVzz, for the ground level's tabulated quadrupole moment Q of +751 mb (Stone, IAEA, INDC(NDS)-0833, 2021).", "The isomer shift is against Ir metal, from the density at the nucleus by a straight line that is fitted to the measured shifts of 7 sites. So few sites make the known error itself unsure, and five of them are complex ions, which we calculated in salts of our own choice. We have compared this nucleus's splitting with measurement in only one oxide, where they agreed.", "Spin–orbit coupling is left out, which can move the gradients at and beside Ir. In our tests it moved some heavy elements' by next to nothing, and Bi's in Bi₂Se₃ by over half.", "In our repeats, our DFT code's and VASP's largest splittings of this nucleus differed by over a quarter in 8 of 34 crystals."], "caution": "The crystal's structure or ground state is in some doubt; see the notes after the results.", "values": {"sites": {"Ir": {"isomer_shift_mm_per_s": 2.87}}}, "structure": {"cell": {"a": 3.992, "b": 12.586, "c": 7}, "sites": [["La", "4a", 0, 0.0011, 0], ["La", "4a", 0, 0.2754, 0.2628], ["Ir", "4a", 0, 0.3792, 0.7231]], "relaxed_in": "r²SCAN", "starting_structure": "a calculated one from the Alexandria database"}, "ground_state": {"method": "r²SCAN", "program": "our DFT code", "energy_above_hull_meV_per_atom": 45, "magnetic_order": "none"}, "notes_on_the_results": {"notes": ["By Löwdin's projections, Ir's d orbitals hold 8.09 electrons, and dxy + dx²−y² − (dxz + dyz)/2 − dz² is −0.01, with z along the axis of Vzz. These counts move charge from anions to cations, so they compare only between sites with like neighbours, and to about 0.03 electron. A positive imbalance makes Vzz more positive, but uneven p orbitals, which aren't counted, often outweigh it.", "The remaining notes are on the crystal's structure and ground state.", "The crystal's relaxation began in space group Cm with 6 atoms in the primitive cell, and ended within 0.03 Å of the higher symmetry of space group Cmc2_1.", "The crystal lies 45 meV per atom above another structure of this formula, one from Alexandria in space group Pnma."]}, "run_times": {"this_property": ["Our DFT code, r²SCAN single point with electric field gradients, 2 runs (6 atoms, 800 eV cutoff): 2.1 min (2,304 k-points) and 3.1 min (1,080 k-points) on 16 vCPUs.", "Our DFT code, r²SCAN single point (6 atoms, 540 k-points): 66 s on 4 vCPUs (Intel Xeon).", "Together these used 88 vCPU-minutes."]}}